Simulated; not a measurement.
{"formula": "Rb3As", "space_group": "P6_3/mmc", "property": "lattice thermal conductivity", "of": {"temperature_K": 300}, "method": {"name": "the phonons' Boltzmann equation by relaxation times, with three-phonon and isotope scattering, and wave-like tunnelling between branches, on forces from r²SCAN+rVV10", "program": "The DFT code and phono3py 4.13, with our own scripts for the force constants", "known_error": "In our tests near 300 K, some in PBEsol, crystals that were too anharmonic for this method or had imaginary modes came out at 0.3 to 4 times the measured value."}, "notes": ["An element's sites are numbered in the order in which the structure lists them."], "caution": "Some of these results are doubtful; see the notes after them.", "structure": {"cell": {"a": 6.023, "c": 10.624}, "sites": [["Rb", "2b", 0, 0, 0.25], ["Rb", "4f", "1/3", "2/3", 0.5818], ["As", "2c", "1/3", "2/3", 0.25]], "relaxed_in": "r²SCAN+rVV10", "starting_structure": "a calculated one from the Materials Project"}, "values": {"conductivity_W_per_m_K": null}, "ground_state": {"method": "r²SCAN+rVV10", "program": "dft", "energy_above_hull_meV_per_atom": 0, "magnetic_order": "none"}, "notes_on_the_results": {"notes": ["The conductivity isn't settled, since the fitted force constants give imaginary phonons, among them one of 16i cm⁻¹ at K (in the Brillouin zone of P6_3/mmc), with 100% of its kinetic energy on Rb (50% on Rb1 and 50% on Rb2), so the crystal may be unstable at 0 K in this method, though the error from the fit or the k-points can be as large in a soft mode.", "With the imaginary modes simply left out, phono3py gives 0.38 W/(m K) at 300 K, as a mean over directions, with principal values from 0.36 to 0.42. That is by relaxation times and tunnelling, and without four-phonon scattering. It may be far off, and counts as no value. In our test in DFT, five real crystals with modes of up to 110i cm⁻¹ came out at 0.3 to 1.9 times their measured conductivities.", "Its harmonic spectrum, by frozen waves, leaves it unsettled whether any mode is imaginary. The lowest came out at 16i cm⁻¹ at K.", "The remaining notes are on the crystal's structure and ground state.", "In r²SCAN+rVV10, a gap as narrow as this crystal's is often half the real one, or less."]}, "run_times": {"this_property": ["Drawing of randomly displaced supercells: 1 s on 4 vCPUs (Intel Xeon).", "r²SCAN+rVV10 single point, 82 runs: from 12 s (24 atoms, 16 k-points) to 98 s (40 atoms, 48 k-points) on 16 vCPUs, summing to 37 min.", "phono3py, harmonic phonons, after a fit of force constants to given forces (8 atoms, 1,183 q-points): 8 s on 16 vCPUs (Intel Xeon).", "phono3py, phonon Boltzmann transport by relaxation times with three-phonon scattering, after a fit of force constants to given forces (8 atoms, 1,183 q-points): 75 s on 16 vCPUs (AMD EPYC).", "Together these used 10 vCPU-hours."]}}